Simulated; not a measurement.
{"formula": "CsNaSeCl6", "space_group": "P312", "property": "refractive index and optical absorption", "method": {"name": "r²SCAN+rVV10 by independent particles, moved to HSE06's gap, without excitons, local fields, phonons or spin–orbit coupling", "program": "dft", "known_error": "In our tests on 54 crystals with direct gaps over 1.2 eV, it missed the refractive index measured below the gap by 3% on average, while Abbe numbers were about a quarter too high, and absorption near the edge was often only half the measured."}, "notes": ["The onsets share the error of HSE06's gap. In our tests on 150 semiconductors to which it gave 1 to 4 eV, HSE06 missed the measured gap by 0.3 eV on average, and was up to about 1 eV too narrow in ionic ones.", "Coordinates of k are in the reciprocal axes of the conventional cell.", "The remaining notes are on the crystal's structure and ground state.", "The gap of a halide in r²SCAN+rVV10 is typically 25 to 35% too narrow, by our tests."], "caution": "Some of these results are doubtful; see the notes after them.", "structure": {"cell": {"a": 6.775, "c": 7.517}, "sites": [["Cs", "1a", 0, 0, 0], ["Na", "1d", "1/3", "2/3", 0.5], ["Se", "1f", "2/3", "1/3", 0.5], ["Cl", "6l", 0.3837, 0.0369, 0.6876]], "relaxed_in": "r²SCAN+rVV10", "starting_structure": "a calculated one from the Alexandria database"}, "values": {"refractive_index_at_long_wavelengths": 1.9, "electronic_permittivity": 3.61, "refractive_index_at_589_nm": 2.0, "birefringence_at_long_wavelengths": 0.007, "birefringence_at_589_nm": 0.005, "abbe_number": 11, "onset_of_direct_absorption_at_1_per_μm_eV": 4.04, "onset_above_band_gap_eV": 0.11, "onset_of_direct_absorption_at_10_per_μm_eV": 4.04, "direct_absorption_at_589_nm_per_μm": 0, "efficiency_of_an_ideal_solar_cell_0.5_μm_thick_by_direct_absorption_percent": 0.0}, "ground_state": {"method": "r²SCAN+rVV10", "program": "dft", "energy_above_hull_meV_per_atom": 83, "magnetic_order": "none"}, "notes_on_the_results": {"notes": ["Every transition is moved up by 0.61 eV, which makes the least direct gap 4.04 eV, as in HSE06. The band gap in HSE06 is 3.93 eV, and without phonons nothing is absorbed between the two.", "The transition across r²SCAN+rVV10's least direct gap, at a point near k = (0.33, 0.33, 0.42), is allowed: its Kane energy 2|p|²/m is 1.20 eV, as a mean over polarisations (1.8 across c and 0.00 along c).", "Up to 11 eV, the mean ε₂, smoothed by 0.1 eV, has peaks of 12 at 4.2 eV, 15 at 5.7 eV and 1.8 at 9.6 eV.", "Spin–orbit coupling, which is left out, narrows the least direct gap by 0.16 eV, and may move the onsets by as much."]}, "run_times": {"this_property": ["HSE06 single point with band energies (9 atoms, 3×3×3 k-mesh, bands at 5 k-points): 40 s on 16 vCPUs (Intel Xeon).", "r²SCAN+rVV10 single point with independent-particle optics (9 atoms, 4×4×4 k-mesh, 90 bands, k·p interpolation between the k-points): 17 s on 4 vCPUs (AMD EPYC).", "r²SCAN+rVV10 single point with independent-particle optics (9 atoms, 4×4×4 k-mesh, 1 k-point for the optics, 22 empty bands): 14 s on 4 vCPUs (AMD EPYC).", "Together these used 13 vCPU-minutes."]}}